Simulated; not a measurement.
{"formula": "V4AlC2As", "space_group": "P-6m2", "property": "Bader charges", "method": {"name": "r²SCAN, with Bader's analysis of the density", "program": "our DFT code", "known_error": "In our tests on over 100 crystals, our DFT code's and VASP's mean charges of an element differed by 0.01 e in the median, and by about 0.3 e at most, in perchlorates, where our DFT code's match a calculation with all the electrons."}, "notes": ["Sites are numbered by element in the order of the structure's list, and are given only where an element's atoms differ by 0.05 e or more.", "A Bader charge is not an oxidation state: in a salt it's usually smaller, and in an alloy it also counts how the atoms share the space.", "Our own script averages the atoms' charges, and gives any maximum of the density on a bond between two like atoms of a non-metal or metalloid to those atoms.", "Electrons between the atoms, as in an electride, count as an atom's unless the density has a maximum there."], "values": {"mean_charges_e": {"V": 1.19, "Al": -0.27, "C": -1.78, "As": -0.92}, "charges_of_unlike_sites_e": {"V1": 1.32, "V2": 1.05}, "mean_basin_volumes_Å3": {"V": 9.5, "Al": 17.5, "C": 10.9, "As": 17.5}}, "structure": {"cell": {"a": 2.996, "c": 12.183}, "sites": [["V", "2g", 0, 0, 0.3514], ["V", "2h", "1/3", "2/3", 0.1744], ["Al", "1a", 0, 0, 0], ["C", "2i", "2/3", "1/3", 0.2604], ["As", "1d", "1/3", "2/3", 0.5]], "relaxed_in": "r²SCAN", "starting_structure": "a calculated one from the Open Quantum Materials Database"}, "ground_state": {"method": "r²SCAN", "program": "our DFT code", "energy_above_hull_meV_per_atom": 52, "magnetic_order": "none"}, "run_times": {"this_property": ["Our DFT code, r²SCAN single point with Bader charges (8 atoms, 1,156 k-points): 19 s on 4 vCPUs (AMD EPYC)."]}}